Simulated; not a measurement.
{"formula": "C16H14N2O2S", "space_group": "P-1", "property": "band gap", "method": {"name": "HSE06, without phonons or spin–orbit coupling, but for the values that name the coupling", "program": "dft", "known_error": ""}, "notes": ["HSE06's band edges were sought on its k-mesh, at points where the ground state's bands lie at or near their edges, and where its own levels pointed to a narrower gap. So a place that symmetry doesn't fix is usually taken from those bands, and is only rough.", "Coordinates of k are in the reciprocal axes of the conventional cell."], "structure": {"cell": {"a": 6.841, "b": 10.073, "c": 10.695, "alpha": 112.44, "beta": 88.73, "gamma": 97.54}, "sites": [["C", "2i", 0.0487, 0.2041, 0.4863], ["C", "2i", 0.0972, 0.0719, 0.3943], ["C", "2i", 0.1246, 0.7499, 0.5366], ["C", "2i", 0.1845, 0.9557, 0.7252], ["C", "2i", 0.195, 0.6565, 0.0926], ["C", "2i", 0.1926, 0.6126, 0.4427], ["C", "2i", 0.2056, 0.2244, 0.1566], ["C", "2i", 0.2125, 0.7427, 0.0177], ["C", "2i", 0.2343, 0.5142, 0.0311], ["C", "2i", 0.2393, 0.2921, 0.0555], ["C", "2i", 0.2689, 0.6876, 0.8827], ["C", "2i", 0.2861, 0.0211, 0.4105], ["C", "2i", 0.2893, 0.4561, 0.8966], ["C", "2i", 0.2927, 0.2261, 0.9248], ["C", "2i", 0.3068, 0.5459, 0.823], ["C", "2i", 0.3292, 0.3056, 0.8361], ["H", "2i", 0.1045, 0.2816, 0.2322], ["H", "2i", 0.0801, 0.5477, 0.3654], ["H", "2i", 0.1454, 0.2669, 0.5735], ["H", "2i", 0.1503, 0.6972, 0.1969], ["H", "2i", 0.1461, 0.1105, 0.1075], ["H", "2i", 0.1812, 0.8535, 0.0655], ["H", "2i", 0.2325, 0.5489, 0.4989], ["H", "2i", 0.2882, 0.9074, 0.3473], ["H", "2i", 0.2826, 0.7552, 0.8242], ["H", "2i", 0.316, 0.0418, 0.5165], ["H", "2i", 0.3253, 0.6382, 0.3926], ["H", "2i", 0.3443, 0.2298, 0.2086], ["H", "2i", 0.3525, 0.5009, 0.7191], ["H", "2i", 0.4085, 0.0837, 0.3808], ["O", "2i", 0.215, 0.4333, 0.1091], ["O", "2i", 0.3888, 0.2526, 0.7202], ["N", "2i", 0.0222, 0.0099, 0.7129], ["N", "2i", 0.2428, 0.8309, 0.6448], ["S", "2i", 0.348, 0.048, 0.8671]], "relaxed_in": "r²SCAN+rVV10", "starting_structure": "a measured one from the Crystallography Open Database"}, "values": {"band_gap_eV": 3.61, "gap_type": "indirect", "valence_top_at": "near k = (0.44, 0, −0.33)", "conduction_bottom_at": "Γ", "least_direct_gap_eV": 3.68, "least_direct_gap_at": "near k = (−0.17, 0.08, 0.13)", "band_gap_with_spin_orbit_eV": 3.61}, "ground_state": {"method": "r²SCAN+rVV10", "program": "dft", "energy_above_hull_meV_per_atom": 210, "band_gap_eV": 2.84, "magnetic_order": "none"}, "notes_on_the_results": {"notes": ["Spin–orbit coupling doesn't change the gap in r²SCAN on this structure, and so is taken not to change HSE06's.", "The remaining notes are on the crystal's structure and ground state.", "Its volume ends 8% smaller than in the measured structure from which it began. The calculation leaves out thermal and zero-point expansion."]}, "run_times": {"this_property": ["HSE06 single point with band energies (70 atoms, 18 k-points, bands at 8 k-points): 57 s on 32 vCPUs (Intel Xeon).", "r²SCAN single point, 2 runs (70 atoms): 5 s (18 k-points) and 34 s (72 k-points) on 16 vCPUs.", "r²SCAN single point with band energies, 2 runs (70 atoms, 18 k-points): 26 s (bands at 45 k-points) and 46 s (bands at 77 k-points) on 16 vCPUs (Intel Xeon).", "r²SCAN+SOC single point with band energies (70 atoms, 18 k-points, with a search for the band edges over many further k-points): 22 s on 16 vCPUs (AMD EPYC).", "Together these used 66 vCPU-minutes.", "Of these, the runs added for a study of the band edges with spin–orbit coupling (methods run: r²SCAN, r²SCAN+SOC) used 35 vCPU-minutes.", "A calculation may also rest on runs that weren't added for it."]}}